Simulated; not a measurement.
{"formula": "TeSe2", "space_group": "R-3m", "property": "band gap", "method": {"name": "HSE06, without phonons or spin–orbit coupling, but for the values that name the coupling", "program": "dft"}, "notes": ["HSE06's band edges were sought on its k-mesh, at points where the ground state's bands lie at or near their edges, and where its own levels pointed to a narrower gap. So a place that symmetry doesn't fix is usually taken from those bands, and is only rough.", "The change that spin–orbit coupling makes to the gap is from HSE06 made self-consistent with it.", "In our tests on 16 gaps under 4 eV, HSE06 with the coupling was 0.2 eV narrower than measured on average, and it can be 1 eV narrower in an ionic crystal.", "Coordinates of k are in the reciprocal axes of the conventional cell."], "values": {"band_gap_eV": 0.44, "gap_type": "indirect", "valence_top_at": "near k = (0.08, 0.08, 1.49)", "conduction_bottom_at": "zone-boundary point k = (0, 0, 1.5)", "least_direct_gap_eV": 0.9, "least_direct_gap_at": "zone-boundary point k = (0, 0, 1.5)", "band_gap_with_spin_orbit_eV": 0.32, "least_direct_gap_with_spin_orbit_eV": 0.73}, "structure": {"cell": {"a": 3.92, "c": 20.69}, "sites": [["Te", "3a", 0, 0, 0], ["Se", "6c", 0, 0, 0.4141]], "relaxed_in": "r²SCAN+rVV10", "starting_structure": "a calculated one from the Open Quantum Materials Database"}, "ground_state": {"method": "r²SCAN+rVV10", "program": "dft", "energy_above_hull_meV_per_atom": 48, "band_gap_eV": 0.23, "band_gap_with_spin_orbit_eV": 0.14, "magnetic_order": "none"}, "notes_on_the_results": {"notes": ["At their nearest, the two edges' k-points lie 0.25 Å⁻¹ apart.", "The remaining notes are on the crystal's structure and ground state.", "The crystal lies 48 meV per atom above another structure of this formula, one from the Materials Project in space group C2, whose strongest bonds, judged by their lengths, form chains."], "on_the_method": {"known_error": "In our tests on 27 semiconductors to which it gave under 1 eV, HSE06 missed the measured gap by 0.2 eV on average."}}, "run_times": {"this_property": ["HSE06 single point with band energies, 3 runs (3 atoms): from 6 s (49 k-points, bands at 2 k-points) to 24 s (196 k-points, bands at 3 k-points) on 16 vCPUs, summing to 50 s.", "HSE06+SOC single point with band energies (3 atoms, 49 k-points, bands at 2 k-points): 22 s on 16 vCPUs (AMD EPYC).", "Together these used 19 vCPU-minutes."]}}